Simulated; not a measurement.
{"formula": "CaMgPt2Al", "space_group": "I-4m2", "property": "orbital make-up of the electronic states", "method": {"name": "r²SCAN, with Löwdin's projections of the states", "program": "our DFT code", "known_error": "In our tests on 61 crystals, our DFT code and VASP agreed within 0.05 eV on a centre and 1 point on a share nine times in ten, but another choice of orbitals often changes a share by 10 to 60% of itself, and typically moves a centre by 0.1 eV, or by 0.3 for an early metal's d and 0.7 for a metal's p."}, "notes": ["Our DFT code projects the states on free atoms' orbitals, made orthogonal by Löwdin's method, and our own script averages over energy, so counts and shares are approximate.", "A shell's centre is the mean energy of the middle 80% of its filled states, over all its element's atoms, and its marks are the means around their 10% and 90% points. Its count includes its share of the bonds, so a formally empty shell has one too.", "Energies are from the Fermi level, and states are counted down to −12 eV, or −17 for Al 3p. A shell may have gaps between its marks, so its centre is a mean and needn't be a level. Weight in a distant band can pull a mark far out, and the centre too.", "Densities of states are of both spins, and are converged to about 5%, except beside narrow peaks and in dips. Those at the Fermi level are averaged over about 0.1 eV, so beside a steep edge they take in its tail.", "The rest of the states lies in shells that aren't named, such as most elements' outer s, or in no orbital, as between the atoms. Most metals' empty p shells aren't projected on, so their neighbours' counts and shares take in part of that weight.", "The empty d shell of Ca is projected on for the shares, and not for the counts.", "The d shell of Ca is wide enough to take in part of the neighbours' states, so its weight at the Fermi level can be too high.", "These states are calculated without spin–orbit coupling, which would split Pt 5d."], "structure": {"cell": {"a": 4.105, "c": 11.54}, "sites": [["Ca", "2a", 0, 0, 0], ["Mg", "2c", 0, 0.5, 0.25], ["Pt", "4e", 0, 0, 0.385], ["Al", "2d", 0, 0.5, 0.75]], "relaxed_in": "r²SCAN", "starting_structure": "a calculated one from the Alexandria database"}, "values": {"filled_shells": {"Pt 5d": {"electrons_per_atom": 9.3, "centre_eV": -3.49, "lower_mark_eV": -4.7, "upper_mark_eV": -2.3}, "Al 3p": {"electrons_per_atom": 2.5, "centre_eV": -3.5, "lower_mark_eV": -6.0, "upper_mark_eV": -0.4}}, "states_at_the_fermi_level_per_eV_per_atom": 0.37, "mean_states_per_eV_per_atom_in_ranges_from_the_fermi_level": {"−1.5 to 0 eV": 0.32, "−0.3 to 0 eV": 0.41, "0 to 0.3 eV": 0.37, "0 to 1.5 eV": 0.44}, "shares_at_the_fermi_level_percent": {"Al 3p": 29, "Pt 5d": 21, "Ca 3d": 14, "the rest": 36}, "states_at_the_fermi_level_per_eV_per_atom_of_its_element": {"Ca 3d": 0.27, "Pt 5d": 0.19, "Al 3p": 0.54}}, "ground_state": {"method": "r²SCAN", "program": "our DFT code", "energy_above_hull_meV_per_atom": 35, "magnetic_order": "none"}, "notes_on_the_results": {"notes": ["Within 1.5 eV of the Fermi level the density of states, per eV and atom and averaged over about 0.1 eV, is highest (0.53) at the upper end of that range. Within 1.5 eV of the Fermi level it is lowest (0.24) at the lower end of that range."]}, "run_times": {"this_property": ["Our DFT code, r²SCAN single point with density of states, 2 runs (5 atoms, 9×9×9 k-mesh, 17×17×17 k-mesh for the density of states): 39 s each on 4 vCPUs (AMD EPYC).", "Of these, the runs added for the analysis of the shells (methods run: r²SCAN) used 2.6 vCPU-minutes.", "Of these, the runs added for the analysis of the Fermi level (methods run: r²SCAN) used 2.6 vCPU-minutes.", "A calculation may also rest on runs that weren't added for it."]}}